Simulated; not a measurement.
{"formula": "TiRh5Ga2", "space_group": "I4/mmm", "property": "orbital make-up of the electronic states", "method": {"name": "r²SCAN, with Löwdin's projections of the states", "program": "our DFT code", "known_error": "In our tests on 61 crystals, our DFT code and VASP agreed within 0.05 eV on a centre and 1 point on a share nine times in ten, but another choice of orbitals often changes a share by 10 to 60% of itself, and typically moves a centre by 0.1 eV, or by 0.3 for an early metal's d and 0.7 for a metal's p."}, "notes": ["Our DFT code projects the states on free atoms' orbitals, made orthogonal by Löwdin's method, and our own script averages over energy, so counts and shares are approximate.", "A shell's centre is the mean energy of the middle 80% of its filled states, over all its element's atoms, and its marks are the means around their 10% and 90% points. Its count includes its share of the bonds, so a formally empty shell has one too.", "Energies are from the Fermi level, and states are counted down to −12 eV, or −17 for Ti 3d, Ga 4s and Ga 4p. A shell may have gaps between its marks, so its centre is a mean and needn't be a level. Weight in a distant band can pull a mark far out, and the centre too.", "Densities of states are of both spins, and are converged to about 5%, except beside narrow peaks and in dips. Those at the Fermi level are averaged over about 0.1 eV, so beside a steep edge they take in its tail.", "The rest of the states lies in shells that aren't named, such as most elements' outer s, or in no orbital, as between the atoms. Most metals' empty p shells aren't projected on, so their neighbours' counts and shares take in part of that weight."], "values": {"filled_shells": {"Ti 3d": {"electrons_per_atom": 2.7, "centre_eV": -2.44, "lower_mark_eV": -4.7, "upper_mark_eV": -0.6}, "Rh 4d": {"electrons_per_atom": 8.3, "centre_eV": -2.89, "lower_mark_eV": -5.0, "upper_mark_eV": -1.0}, "Ga 4s": {"electrons_per_atom": 1.0, "centre_eV": -7.8, "lower_mark_eV": -10.3, "upper_mark_eV": -2.9}, "Ga 4p": {"electrons_per_atom": 2.1, "centre_eV": -4.53, "lower_mark_eV": -8.5, "upper_mark_eV": -1.2}}, "states_at_the_fermi_level_per_eV_per_atom": 0.65, "mean_states_per_eV_per_atom_in_ranges_from_the_fermi_level": {"−1.5 to 0 eV": 0.85, "−0.3 to 0 eV": 0.5, "0 to 0.3 eV": 0.76, "0 to 1.5 eV": 0.56}, "shares_at_the_fermi_level_percent": {"Rh 4d": 83, "Ti 3d": 8, "Ga 4p": 4, "Ga 4s": 1, "the rest": 4}, "states_at_the_fermi_level_per_eV_per_atom_of_its_element": {"Ti 3d": 0.42, "Rh 4d": 0.87, "Ga 4s": 0.017, "Ga 4p": 0.11}}, "structure": {"cell": {"a": 4.014, "c": 13.695}, "sites": [["Ti", "2a", 0, 0, 0], ["Rh", "2b", 0, 0, 0.5], ["Rh", "8g", 0, 0.5, 0.1333], ["Ga", "4e", 0, 0, 0.2501]], "relaxed_in": "r²SCAN", "starting_structure": "a calculated one from the Alexandria database"}, "ground_state": {"method": "r²SCAN", "program": "our DFT code", "energy_above_hull_meV_per_atom": 31, "magnetic_order": "none"}, "notes_on_the_results": {"notes": ["Within 1.5 eV of the Fermi level the density of states, per eV and atom and averaged over about 0.1 eV, is highest (1.23) at −1.35 eV. Within 1.5 eV of the Fermi level it is lowest (0.27) at +0.95 eV."]}, "run_times": {"this_property": ["Our DFT code, r²SCAN single point with density of states (8 atoms, 9×9×9 k-mesh, 17×17×17 k-mesh for the density of states): 19 s on 16 vCPUs (AMD EPYC)."]}}